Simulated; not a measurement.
{"formula": "Nb4ZnGaC2", "space_group": "P-6m2", "property": "electric field gradients and quadrupole couplings", "method": {"name": "r²SCAN", "program": "dft", "known_error": "In our tests on 74 crystals, 83 quadrupole couplings of various elements lay typically 10% from the measured ones, and within 25% four times in five, though small ones can be far off."}, "notes": ["The gradients are for atoms at rest. Vzz is the tensor's principal value of largest size. A coupling is the size of eQVzz/h, for the isotope's tabulated quadrupole moment Q (Stone, IAEA, INDC(NDS)-0833, 2021). A site's number counts its element's sites in the structure's order.", "At Nb1, Nb2, Zn and C, a coarser mesh of k-points may change the gradient by up to a quarter, or by 0.04 × 10²¹ V/m² where it is small."], "structure": {"cell": {"a": 3.145, "c": 13.553}, "sites": [["Nb", "2g", 0, 0, 0.3399], ["Nb", "2h", "1/3", "2/3", 0.1622], ["Zn", "1a", 0, 0, 0], ["Ga", "1d", "1/3", "2/3", 0.5], ["C", "2i", "2/3", "1/3", 0.2493]], "relaxed_in": "r²SCAN", "starting_structure": "a calculated one, made by putting other elements into a structure from the Materials Project or the Crystallography Open Database and relaxing it with the learned potential PET-OMat"}, "values": {"sites": {"Nb1": {"Vzz_1e21_V_per_m2": 2.69, "asymmetry": 0.0, "isotope": "93Nb", "quadrupole_coupling_size_MHz": 20.8, "highest_NQR_line_MHz": 3.47}, "Nb2": {"Vzz_1e21_V_per_m2": 4.07, "asymmetry": 0.0, "isotope": "93Nb", "quadrupole_coupling_size_MHz": 31.5, "highest_NQR_line_MHz": 5.24}, "Zn": {"Vzz_1e21_V_per_m2": -7.93, "asymmetry": 0.0, "isotope": "67Zn", "quadrupole_coupling_size_MHz": 23.4, "highest_NQR_line_MHz": 7.02}, "Ga": {"Vzz_1e21_V_per_m2": -14.0, "asymmetry": 0.0, "Vzz_axis": "along c", "isotope": "69Ga", "quadrupole_coupling_size_MHz": 57.9, "highest_NQR_line_MHz": 28.9}, "C": {"Vzz_1e21_V_per_m2": 0.11, "asymmetry": 0.0}}}, "ground_state": {"method": "r²SCAN", "program": "dft", "energy_above_hull_meV_per_atom": 45, "magnetic_order": "none"}, "notes_on_the_results": {"notes": ["By Löwdin's projections, Ga's p orbital along the axis of Vzz holds 0.98 electrons, and the two across it 0.64 each on average. These counts move charge from anions to cations, so they compare only between sites with like neighbours, and to about 0.03 electron. In our tests such counts followed large changes of a gradient, but not always those of about 10%."]}, "run_times": {"this_property": ["r²SCAN single point with electric field gradients (8 atoms, 4,056 k-points): 19 s on 16 vCPUs (AMD EPYC).", "r²SCAN single point with electric field gradients (8 atoms, 2,000 k-points): 26 s on 4 vCPUs (AMD EPYC).", "r²SCAN single point (8 atoms, 1,024 k-points): 28 s on 4 vCPUs (AMD EPYC).", "Together these used 8.7 vCPU-minutes."]}}